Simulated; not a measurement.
{"formula": "VO(AsO4)", "space_group": "Pnma", "property": "surface energy and band edges", "of": {"face": "(1 0 1)", "termination": "O, with V at 0.66 Å beneath it as cut"}, "method": {"name": "r²SCAN on a slab, with HSE06 for the band edges that are marked so", "program": "dft", "known_error": "In our tests on ten faces, ionisation energies were on average 0.4 eV off in HSE06 and 0.8 in r²SCAN, and up to 1.1 and 1.7 too low (MgO), and seven faces' affinities 0.3 and 0.4 eV off on average, and up to 0.9 and 1.2; the surface energy is untested."}, "notes": ["The band edges are the crystal's own, and leave out the face's states in the gap.", "The cut isn't flat, but goes round some atoms.", "The cut breaks 2.9 V–O (1.85 Å) bonds per nm², for the two new faces together.", "The slab is bare and stoichiometric. A learned potential (PET-OMat) chose its cut and starting positions, from which r²SCAN relaxed it, with its middle held. A reconstruction may have been missed.", "The remaining notes are on the crystal's structure and ground state.", "In our tests on thirteen oxides of pentavalent V, the gap in r²SCAN was from 13% narrower than the measured one to 30% wider, and more often wider."], "caution": "Some of these results are doubtful; see the notes after them.", "values": {"surface_energy_J_per_m2": 0.51, "ionisation_energy_eV": 8.57, "electron_affinity_eV": 6.31, "ionisation_energy_hse06_eV": 9.38, "electron_affinity_hse06_eV": 5.8, "gap_at_face_eV": 1.42, "filled_surface_states_above_valence_top_eV": 0.84, "tensile_surface_stress_averaged_over_directions_N_per_m": 1.2, "outer_atoms_move_out_from_slab_middle_A": {"O": -0.06}}, "structure": {"cell": {"a": 7.812, "b": 6.337, "c": 7.328}, "sites": [["V", "4c", 0.1714, 0.25, 0.2364], ["As", "4c", 0.3805, 0.25, 0.6184], ["O", "4c", 0.0632, 0.25, 0.0027], ["O", "4c", 0.2016, 0.25, 0.4871], ["O", "4c", 0.3627, 0.25, 0.1696], ["O", "8d", 0.1207, 0.5401, 0.2572]], "relaxed_in": "r²SCAN", "starting_structure": "a calculated one from the Materials Cloud three-dimensional crystals database, as copied in the data set Massive Atomic Diversity", "slab": {"atoms": 84, "thickness_A": 16.0, "surface_cell": {"a": 6.34, "b": 10.71, "gamma": 90.0}}}, "ground_state": {"method": "r²SCAN", "program": "dft", "energy_above_hull_meV_per_atom": 0, "magnetic_order": "none"}, "notes_on_the_results": {"notes": ["The surface stress isn't converged with thickness: a thinner slab gives 1.7 N/m."]}, "run_times": {"this_property": ["The learned potential PET-OMat, first guess at the structure, which DFT may not use (28 atoms): 10 s on 4 vCPUs (Intel Xeon).", "The learned potential PET-OMat, screening and relaxations of candidate slabs, 4 runs: from 4.0 min (at most 128 atoms, 1 face) to 15 min (at most 128 atoms, 12 faces) on 16 vCPUs (AMD EPYC), summing to 31 min.", "r²SCAN relaxation in a fixed cell, 6 runs (cell with vacuum): from 26 s (56 atoms, 9 k-points, 7 steps) to 63 s (84 atoms, 9 k-points, 9 steps) on 16 vCPUs (AMD EPYC), summing to 4.2 min.", "r²SCAN single point, 6 runs (cell with vacuum): from 16 s (56 atoms, 12 k-points) to 40 s (84 atoms, 8 k-points) on 16 vCPUs (AMD EPYC), summing to 2.7 min.", "r²SCAN single point, 6 runs: from 14 s (28 atoms, 48 k-points) to 45 s (56 atoms, 4 k-points, cell with vacuum) on 4 vCPUs (AMD EPYC), summing to 2.5 min.", "r²SCAN single point with band energies, 3 runs (84 atoms, cell with vacuum): from 61 s to 70 s (both of those: 12 k-points, bands at 16 k-points) on 16 vCPUs (AMD EPYC), summing to 3.3 min.", "r²SCAN single point with band energies, 2 runs (28 atoms, bands at 1 k-point): 13 s (24 k-points) and 18 s (36 k-points) on 4 vCPUs (AMD EPYC).", "HSE06 single point with band energies (28 atoms, 36 k-points, bands at 1 k-point): 28 s on 16 vCPUs (AMD EPYC).", "HSE06 single point, 3 runs (56 atoms, 4 k-points, cell with vacuum): 54 to 69 s each on 16 vCPUs (AMD EPYC), summing to 3.1 min.", "Together these used 12 vCPU-hours.", "These runs were for 3 cuts of its faces together."]}}